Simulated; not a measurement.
{"series": "CCCC* → CCC* + C*, on the clean faces of conductors", "what_changes": "the face", "about": "These values are gathered from the members' own records, and the series may have further members that aren't given here. A pair of members is compared in the methods that have both. The methods disagree on it if two put it in opposite orders, each by more than any stated margin, and it's otherwise too close to tell if one is within that margin. Signs are counted likewise. A percentage is null where the mean size is within the margin. Agreement between methods doesn't show that they're right.", "quantities": [{"quantity": "the reaction's energy, in eV", "methods_and_checks": ["Plane-wave PAW DFT. rev-vdW-DF2 made the structures and vibrations, from starts that learned potentials proposed, and r²SCAN+rVV10, optB88-vdW and RPBE are single points on those structures. optB88-vdW is close kin to rev-vdW-DF2, so their agreement shows little, and RPBE has no dispersion, so it binds large fragments too weakly. A star marks what is adsorbed. Each fragment is alone in its cell on a clean face, where a film that grows is crowded and rough. Energies are electronic, with no zero-point energy unless they say so. Against 9 binding energies of H, O and small molecules on Ru, Rh and Ir, derived from measurements, the mean absolute error was 0.33 eV (29% of the mean size) in rev-vdW-DF2, 0.49 (43%) in r²SCAN+rVV10, 0.33 (29%) in optB88-vdW and 0.29 (25%) in RPBE. In rev-vdW-DF2, all of them were too strong. RPBE's error is mostly that of NH₃ and two alkanes, which it binds too weakly or not at all. In rev-vdW-DF2, 7 differences between them of over 0.2 eV (0.61 on average) were 25% off, and 100% had the right sign. So rev-vdW-DF2 missed our pass mark (0.2 eV and 25%, with differences under 50% off and 85% right in sign). Trends between faces are barely tested. No measured case had a halogen, a precursor or a large ligand, or was on Mo or a compound. No measured case had B, Si, P, a bare cluster or a C–C scission, and the error in an energy of formation grows with each atom."], "members": [{"member": "Al₃Sc(111)", "note": "C* has an atom of C sunk below the slab's outer ones, and lies 0.60 eV in rev-vdW-DF2 under its lowest pose without that. Sites under a face weren't sought, so another face's or fragment's may have been missed.", "rev-vdW-DF2": -0.62, "r²SCAN+rVV10": -0.66, "optB88-vdW": -0.7, "RPBE": -0.36}, {"member": "Al₃Ta(110)", "rev-vdW-DF2": -0.49, "r²SCAN+rVV10": -0.81, "optB88-vdW": -0.59, "RPBE": -0.71}, {"member": "Al₃Ti(110)", "rev-vdW-DF2": -0.61, "r²SCAN+rVV10": -0.9, "optB88-vdW": -0.69, "RPBE": -0.81}, {"member": "C54-TiSi₂(111)", "note": "CCCC* moves an atom of the slab by 1.1 Å, so it doesn't simply lie on the face as that was cut. C* moves an atom of the slab by 1.31 Å, so it doesn't simply lie on the face as that was cut. CCC* moves an atom of the slab by 0.86 Å, so it doesn't simply lie on the face as that was cut.", "rev-vdW-DF2": -0.51, "r²SCAN+rVV10": -0.49, "optB88-vdW": -0.46, "RPBE": -0.28}, {"member": "CoAl(110)", "note": "CCC* has a moment, but r²SCAN+rVV10 would make the whole slab a magnet. So that method ran without spin, and its energy includes rev-vdW-DF2's change with spin, of -0.00 eV. CCC* had the program's warning on its electronic state: unconfirmed state.", "rev-vdW-DF2": -0.02, "r²SCAN+rVV10": -0.1, "optB88-vdW": -0.02, "RPBE": 0.09}, {"member": "CoSi(100)", "note": "C* moves an atom of the slab by 0.83 Å, so it doesn't simply lie on the face as that was cut.", "rev-vdW-DF2": 0.33, "r²SCAN+rVV10": 0.21, "optB88-vdW": 0.42, "RPBE": 0.85}, {"member": "CoSi₂(111)", "note": "CCCC* moves an atom of the slab by 1.12 Å, so it doesn't simply lie on the face as that was cut. C* moves an atom of the slab by 1.04 Å, so it doesn't simply lie on the face as that was cut. CCC* moves an atom of the slab by 1.05 Å, so it doesn't simply lie on the face as that was cut.", "rev-vdW-DF2": 1.35, "r²SCAN+rVV10": 1.45, "optB88-vdW": 1.35, "RPBE": 1.42}, {"member": "CsCl-type RuSi(110)", "note": "CCCC* moves an atom of the slab by 1.09 Å, so it doesn't simply lie on the face as that was cut.", "rev-vdW-DF2": 0.1, "r²SCAN+rVV10": -0.09, "optB88-vdW": 0.27, "RPBE": 0.35}, {"member": "Ir(111)", "rev-vdW-DF2": -0.44, "r²SCAN+rVV10": -0.58, "optB88-vdW": -0.32, "RPBE": -0.37}, {"member": "Ir(211)", "rev-vdW-DF2": -0.14, "r²SCAN+rVV10": -0.26, "optB88-vdW": -0.28, "RPBE": -0.27}, {"member": "IrAl(110)", "rev-vdW-DF2": 0.9, "r²SCAN+rVV10": 0.93, "optB88-vdW": 0.82, "RPBE": 0.88}, {"member": "IrSi(011)", "rev-vdW-DF2": 0.95, "r²SCAN+rVV10": 0.91, "optB88-vdW": 1.21, "RPBE": 1.1}, {"member": "MnP-type RhSi(011)", "rev-vdW-DF2": 1.2, "r²SCAN+rVV10": 1.29, "optB88-vdW": 1.36, "RPBE": 1.38}, {"member": "Mo(110)", "rev-vdW-DF2": -0.03, "r²SCAN+rVV10": -0.05, "optB88-vdW": -0.02, "RPBE": 0.06}, {"member": "Mo(321)", "rev-vdW-DF2": -0.28, "r²SCAN+rVV10": -0.3, "optB88-vdW": -0.28, "RPBE": -0.26}, {"member": "Mo₃Si(110)", "rev-vdW-DF2": 1.02, "r²SCAN+rVV10": 1.06, "optB88-vdW": 0.88, "RPBE": 0.94}, {"member": "NbSi₂(10-12)", "note": "CCC* moves an atom of the slab by 0.91 Å, so it doesn't simply lie on the face as that was cut.", "rev-vdW-DF2": 0.45, "r²SCAN+rVV10": 0.53, "optB88-vdW": 0.36, "RPBE": 0.48}, {"member": "NiAl(110)", "rev-vdW-DF2": 0.03, "r²SCAN+rVV10": -0.06, "optB88-vdW": 0.03, "RPBE": 0.17}, {"member": "NiSi(111)", "note": "C* moves distant atoms of the slab by up to 0.46 Å, so its energy may include a change of the face itself.", "rev-vdW-DF2": -0.06, "r²SCAN+rVV10": -0.32, "optB88-vdW": -0.04, "RPBE": 0.0}, {"member": "NiSi₂(111)", "note": "CCCC* moves an atom of the slab by 1.09 Å, so it doesn't simply lie on the face as that was cut.", "rev-vdW-DF2": 1.25, "r²SCAN+rVV10": 1.38, "optB88-vdW": 1.1, "RPBE": 0.98}, {"member": "PtSi(011)", "note": "CCC* moves an atom of the slab by 0.86 Å, so it doesn't simply lie on the face as that was cut.", "rev-vdW-DF2": 2.14, "r²SCAN+rVV10": 2.15, "optB88-vdW": 2.25, "RPBE": 2.3}, {"member": "Rh(111)", "rev-vdW-DF2": -0.33, "r²SCAN+rVV10": -0.48, "optB88-vdW": -0.27, "RPBE": -0.28}, {"member": "Rh(211)", "rev-vdW-DF2": -0.3, "r²SCAN+rVV10": -0.45, "optB88-vdW": -0.3, "RPBE": -0.33}, {"member": "RhAl(110)", "rev-vdW-DF2": 1.37, "r²SCAN+rVV10": 1.48, "optB88-vdW": 1.29, "RPBE": 1.63}, {"member": "Ru(0001)", "rev-vdW-DF2": -0.69, "r²SCAN+rVV10": -0.84, "optB88-vdW": -0.67, "RPBE": -0.65}, {"member": "Ru(10-15)", "rev-vdW-DF2": -0.07, "r²SCAN+rVV10": -0.15, "optB88-vdW": -0.11, "RPBE": -0.13}, {"member": "RuAl(100)", "rev-vdW-DF2": 1.13, "r²SCAN+rVV10": 1.22, "optB88-vdW": 1.01, "RPBE": 0.96}, {"member": "RuAl(110)", "rev-vdW-DF2": -0.07, "r²SCAN+rVV10": -0.18, "optB88-vdW": -0.06, "RPBE": -0.12}, {"member": "TaSi₂(10-12)", "note": "C* moves an atom of the slab by 0.83 Å, so it doesn't simply lie on the face as that was cut. CCC* moves an atom of the slab by 0.9 Å, so it doesn't simply lie on the face as that was cut.", "rev-vdW-DF2": 0.56, "r²SCAN+rVV10": 0.61, "optB88-vdW": 0.45, "RPBE": 0.6}, {"member": "tetragonal MoSi₂(112)", "note": "C* moves distant atoms of the slab by up to 0.43 Å, so its energy may include a change of the face itself. CCC* moves distant atoms of the slab by up to 0.52 Å, so its energy may include a change of the face itself.", "rev-vdW-DF2": 0.42, "r²SCAN+rVV10": 0.26, "optB88-vdW": 0.28, "RPBE": 0.27}, {"member": "tetragonal WSi₂(112)", "note": "C* moves distant atoms of the slab by up to 0.41 Å, so its energy may include a change of the face itself. CCC* moves distant atoms of the slab by up to 0.5 Å, so its energy may include a change of the face itself.", "rev-vdW-DF2": 0.29, "r²SCAN+rVV10": 0.12, "optB88-vdW": 0.14, "RPBE": 0.14}, {"member": "γ-TiAl(110)", "rev-vdW-DF2": -0.66, "r²SCAN+rVV10": -0.84, "optB88-vdW": -0.64, "RPBE": -0.59}, {"member": "δ-Ni₂Si(100)", "rev-vdW-DF2": 0.84, "r²SCAN+rVV10": 0.8, "optB88-vdW": 0.94, "RPBE": 0.92}, {"member": "θ-CuAl₂(001)", "note": "CCC* moves an atom of the slab by 0.86 Å, so it doesn't simply lie on the face as that was cut.", "rev-vdW-DF2": 0.2, "r²SCAN+rVV10": 0.33, "optB88-vdW": 0.01, "RPBE": 0.06}], "agreement": {"margin": 0.05, "all methods but RPBE": {"on_each_member's_sign": {"agree": 28, "disagree": 1, "too_close_to_tell": 5}, "on_each_pair's_order": {"agree": 495, "disagree": 20, "too_close_to_tell": 46}}, "all methods": {"on_each_member's_sign": {"agree": 28, "disagree": 3, "too_close_to_tell": 3}, "on_each_pair's_order": {"agree": 484, "disagree": 27, "too_close_to_tell": 50}}, "r²SCAN+rVV10 against rev-vdW-DF2": {"on_each_member's_sign": {"agree": 30, "disagree": 1, "too_close_to_tell": 3}, "on_each_pair's_order": {"agree": 518, "disagree": 7, "too_close_to_tell": 36}, "mean_difference": -0.06, "mean_absolute_difference_as_percent_of_the_mean_size": 19.1, "mean_absolute_difference_in_changes_between_members_as_percent_of_their_mean_size": 17.3}, "optB88-vdW against rev-vdW-DF2": {"on_each_member's_sign": {"agree": 29, "disagree": 0, "too_close_to_tell": 5}, "on_each_pair's_order": {"agree": 508, "disagree": 10, "too_close_to_tell": 43}, "mean_difference": -0.0144, "mean_absolute_difference_as_percent_of_the_mean_size": 14.6, "mean_absolute_difference_in_changes_between_members_as_percent_of_their_mean_size": 14.9}, "RPBE against rev-vdW-DF2": {"on_each_member's_sign": {"agree": 30, "disagree": 0, "too_close_to_tell": 4}, "on_each_pair's_order": {"agree": 500, "disagree": 15, "too_close_to_tell": 46}, "mean_difference": 0.0356, "mean_absolute_difference_as_percent_of_the_mean_size": 22.9, "mean_absolute_difference_in_changes_between_members_as_percent_of_their_mean_size": 22.8}}}, {"quantity": "the barrier, as the rise from the reactants to the highest of them, the top and the products, in eV", "methods_and_checks": ["Plane-wave PAW DFT. rev-vdW-DF2 made the structures and vibrations, from starts that learned potentials proposed, and r²SCAN+rVV10, optB88-vdW and RPBE are single points on those structures. optB88-vdW is close kin to rev-vdW-DF2, so their agreement shows little, and RPBE has no dispersion, so it binds large fragments too weakly. A star marks what is adsorbed. Each fragment is alone in its cell on a clean face, where a film that grows is crowded and rough. Energies are electronic, with no zero-point energy unless they say so. Against 15 barriers of small molecules on Ru, Rh, Ir and NiAl, derived from measurements (three are those of functionals that match molecular beams, one of them RPBE), the mean absolute error was 0.41 eV (46% of the mean size) in rev-vdW-DF2, 0.50 (55%) in r²SCAN+rVV10, 0.35 (39%) in optB88-vdW and 0.16 (18%) in RPBE. On average rev-vdW-DF2 put the 7 from the gas 0.56 eV (77%) too low, the 5 splittings on the surface 0.29 eV (31%) too low and the 3 recombinations 0.28 eV (22%) too high. In rev-vdW-DF2, 29 differences between them of over 0.2 eV (0.87 on average) were 58% off, and 86% had the right sign. So rev-vdW-DF2 missed our pass mark (0.2 eV and 25%, with differences under 50% off and 85% right in sign). RPBE met it. Trends between faces are barely tested. No measured case had a halogen, a precursor or a large ligand, or was on Mo or a silicide. No measured case had B, Si, P, a bare cluster or a C–C scission, and the error in an energy of formation grows with each atom."], "members": [{"member": "Al₃Sc(111)", "note": "C* has an atom of C sunk below the slab's outer ones, and lies 0.60 eV in rev-vdW-DF2 under its lowest pose without that. Sites under a face weren't sought, so another face's or fragment's may have been missed.", "rev-vdW-DF2": 1.4, "r²SCAN+rVV10": 1.29, "optB88-vdW": 1.34, "RPBE": 1.55}, {"member": "Al₃Ta(110)", "rev-vdW-DF2": 1.52, "r²SCAN+rVV10": 1.41, "optB88-vdW": 1.51, "RPBE": 1.45}, {"member": "Al₃Ti(110)", "note": "The top moves an atom of the slab by 0.77 Å, so it doesn't simply lie on the face as that was cut.", "rev-vdW-DF2": 0.62, "r²SCAN+rVV10": 0.53, "optB88-vdW": 0.55, "RPBE": 0.59}, {"member": "C54-TiSi₂(111)", "note": "CCCC* moves an atom of the slab by 1.1 Å, so it doesn't simply lie on the face as that was cut. C* moves an atom of the slab by 1.31 Å, so it doesn't simply lie on the face as that was cut. CCC* moves an atom of the slab by 0.86 Å, so it doesn't simply lie on the face as that was cut.", "rev-vdW-DF2": 1.16, "r²SCAN+rVV10": 1.12, "optB88-vdW": 1.17, "RPBE": 1.15}, {"member": "CoAl(110)", "note": "CCC* has a moment, but r²SCAN+rVV10 would make the whole slab a magnet. So that method ran without spin, and its energy includes rev-vdW-DF2's change with spin, of -0.00 eV. CCC* had the program's warning on its electronic state: unconfirmed state.", "rev-vdW-DF2": 1.55, "r²SCAN+rVV10": 1.57, "optB88-vdW": 1.58, "RPBE": 1.67}, {"member": "CoSi(100)", "note": "C* moves an atom of the slab by 0.83 Å, so it doesn't simply lie on the face as that was cut. The top moves an atom of the slab by 1.37 Å, so it doesn't simply lie on the face as that was cut.", "rev-vdW-DF2": 0.87, "r²SCAN+rVV10": 0.89, "optB88-vdW": 1.02, "RPBE": 1.29}, {"member": "CoSi₂(111)", "note": "CCCC* moves an atom of the slab by 1.12 Å, so it doesn't simply lie on the face as that was cut. C* moves an atom of the slab by 1.04 Å, so it doesn't simply lie on the face as that was cut. CCC* moves an atom of the slab by 1.05 Å, so it doesn't simply lie on the face as that was cut. On a rigid slab the saddle has no imaginary mode, so its lowest one is left out of the rates. The top moves an atom of the slab by 1.11 Å, so it doesn't simply lie on the face as that was cut.", "rev-vdW-DF2": 1.79, "r²SCAN+rVV10": 1.9, "optB88-vdW": 1.8, "RPBE": 1.87}, {"member": "CsCl-type RuSi(110)", "note": "CCCC* moves an atom of the slab by 1.09 Å, so it doesn't simply lie on the face as that was cut. The top moves an atom of the slab by 1.46 Å, so it doesn't simply lie on the face as that was cut.", "rev-vdW-DF2": 1.54, "r²SCAN+rVV10": 1.58, "optB88-vdW": 1.49, "RPBE": 1.69}, {"member": "Ir(111)", "rev-vdW-DF2": 1.07, "r²SCAN+rVV10": 1.05, "optB88-vdW": 1.16, "RPBE": 1.1}, {"member": "Ir(211)", "rev-vdW-DF2": 1.19, "r²SCAN+rVV10": 1.23, "optB88-vdW": 1.13, "RPBE": 1.18}, {"member": "IrAl(110)", "rev-vdW-DF2": 2.41, "r²SCAN+rVV10": 2.54, "optB88-vdW": 2.35, "RPBE": 2.39}, {"member": "IrSi(011)", "rev-vdW-DF2": 1.71, "r²SCAN+rVV10": 1.9, "optB88-vdW": 1.83, "RPBE": 1.85}, {"member": "MnP-type RhSi(011)", "rev-vdW-DF2": 2.09, "r²SCAN+rVV10": 2.25, "optB88-vdW": 2.21, "RPBE": 2.23}, {"member": "Mo(110)", "rev-vdW-DF2": 1.38, "r²SCAN+rVV10": 1.48, "optB88-vdW": 1.41, "RPBE": 1.4}, {"member": "Mo(321)", "note": "On a rigid slab the saddle has no imaginary mode, so its lowest one is left out of the rates.", "rev-vdW-DF2": 1.04, "r²SCAN+rVV10": 1.06, "optB88-vdW": 0.94, "RPBE": 1.05}, {"member": "Mo₃Si(110)", "rev-vdW-DF2": 1.94, "r²SCAN+rVV10": 2.05, "optB88-vdW": 1.87, "RPBE": 1.68}, {"member": "NbSi₂(10-12)", "note": "CCC* moves an atom of the slab by 0.91 Å, so it doesn't simply lie on the face as that was cut. The top moves an atom of the slab by 1.07 Å, so it doesn't simply lie on the face as that was cut. The minimum just after the top lies 0.27 eV below the products apart, so the way back from there is that much higher.", "rev-vdW-DF2": 1.54, "r²SCAN+rVV10": 1.63, "optB88-vdW": 1.47, "RPBE": 1.55}, {"member": "NiAl(110)", "rev-vdW-DF2": 1.47, "r²SCAN+rVV10": 1.48, "optB88-vdW": 1.59, "RPBE": 1.51}, {"member": "NiSi(111)", "note": "C* moves distant atoms of the slab by up to 0.46 Å, so its energy may include a change of the face itself. On a rigid slab the saddle has no imaginary mode, so its lowest one is left out of the rates. The top moves an atom of the slab by 0.83 Å, so it doesn't simply lie on the face as that was cut. ", "rev-vdW-DF2": 1.63, "r²SCAN+rVV10": 1.61, "optB88-vdW": 1.64, "RPBE": 1.77}, {"member": "NiSi₂(111)", "note": "CCCC* moves an atom of the slab by 1.09 Å, so it doesn't simply lie on the face as that was cut. ", "rev-vdW-DF2": 2.26, "r²SCAN+rVV10": 2.42, "optB88-vdW": 2.18, "RPBE": 2.13}, {"member": "PtSi(011)", "note": "CCC* moves an atom of the slab by 0.86 Å, so it doesn't simply lie on the face as that was cut. The top moves an atom of the slab by 0.85 Å, so it doesn't simply lie on the face as that was cut.", "rev-vdW-DF2": 2.91, "r²SCAN+rVV10": 3.15, "optB88-vdW": 2.93, "RPBE": 3.08}, {"member": "Rh(111)", "rev-vdW-DF2": 1.21, "r²SCAN+rVV10": 1.19, "optB88-vdW": 1.26, "RPBE": 1.24}, {"member": "Rh(211)", "rev-vdW-DF2": 1.15, "r²SCAN+rVV10": 1.16, "optB88-vdW": 1.16, "RPBE": 1.14}, {"member": "RhAl(110)", "rev-vdW-DF2": 2.33, "r²SCAN+rVV10": 2.51, "optB88-vdW": 2.27, "RPBE": 2.34}, {"member": "Ru(0001)", "rev-vdW-DF2": 1.05, "r²SCAN+rVV10": 1.05, "optB88-vdW": 1.07, "RPBE": 1.06}, {"member": "Ru(10-15)", "rev-vdW-DF2": 1.07, "r²SCAN+rVV10": 1.08, "optB88-vdW": 1.08, "RPBE": 1.07}, {"member": "RuAl(100)", "rev-vdW-DF2": 2.0, "r²SCAN+rVV10": 2.08, "optB88-vdW": 1.91, "RPBE": 2.01}, {"member": "RuAl(110)", "rev-vdW-DF2": 1.28, "r²SCAN+rVV10": 1.29, "optB88-vdW": 1.31, "RPBE": 1.23}, {"member": "TaSi₂(10-12)", "note": "C* moves an atom of the slab by 0.83 Å, so it doesn't simply lie on the face as that was cut. CCC* moves an atom of the slab by 0.9 Å, so it doesn't simply lie on the face as that was cut. The top moves an atom of the slab by 1.08 Å, so it doesn't simply lie on the face as that was cut. The minimum just after the top lies 0.32 eV below the products apart, so the way back from there is that much higher.", "rev-vdW-DF2": 1.67, "r²SCAN+rVV10": 1.78, "optB88-vdW": 1.61, "RPBE": 1.7}, {"member": "tetragonal MoSi₂(112)", "note": "C* moves distant atoms of the slab by up to 0.43 Å, so its energy may include a change of the face itself. CCC* moves distant atoms of the slab by up to 0.52 Å, so its energy may include a change of the face itself.", "rev-vdW-DF2": 1.82, "r²SCAN+rVV10": 1.77, "optB88-vdW": 1.71, "RPBE": 1.71}, {"member": "tetragonal WSi₂(112)", "note": "C* moves distant atoms of the slab by up to 0.41 Å, so its energy may include a change of the face itself. CCC* moves distant atoms of the slab by up to 0.5 Å, so its energy may include a change of the face itself. The top moves distant atoms of the slab by up to 0.65 Å, so its energy may include a change of the face itself.", "rev-vdW-DF2": 1.53, "r²SCAN+rVV10": 1.47, "optB88-vdW": 1.42, "RPBE": 1.42}, {"member": "γ-TiAl(110)", "note": "The top moves an atom of the slab by 1.25 Å, so it doesn't simply lie on the face as that was cut.", "rev-vdW-DF2": 0.93, "r²SCAN+rVV10": 1.04, "optB88-vdW": 0.89, "RPBE": 1.01}, {"member": "δ-Ni₂Si(100)", "rev-vdW-DF2": 1.95, "r²SCAN+rVV10": 2.01, "optB88-vdW": 2.08, "RPBE": 2.06}, {"member": "θ-CuAl₂(001)", "note": "CCC* moves an atom of the slab by 0.86 Å, so it doesn't simply lie on the face as that was cut. ", "rev-vdW-DF2": 1.39, "r²SCAN+rVV10": 1.47, "optB88-vdW": 1.32, "RPBE": 1.53}], "agreement": {"margin": 0.05, "all methods but RPBE": {"on_each_member's_sign": {"agree": 34, "disagree": 0}, "on_each_pair's_order": {"agree": 492, "disagree": 11, "too_close_to_tell": 58}}, "all methods": {"on_each_member's_sign": {"agree": 34, "disagree": 0}, "on_each_pair's_order": {"agree": 469, "disagree": 29, "too_close_to_tell": 63}}, "r²SCAN+rVV10 against rev-vdW-DF2": {"on_each_member's_sign": {"agree": 34, "disagree": 0}, "on_each_pair's_order": {"agree": 509, "disagree": 3, "too_close_to_tell": 49}, "mean_difference": 0.0462, "mean_absolute_difference_as_percent_of_the_mean_size": 5.0, "mean_absolute_difference_in_changes_between_members_as_percent_of_their_mean_size": 18.0}, "optB88-vdW against rev-vdW-DF2": {"on_each_member's_sign": {"agree": 34, "disagree": 0}, "on_each_pair's_order": {"agree": 507, "disagree": 6, "too_close_to_tell": 48}, "mean_difference": -0.00618, "mean_absolute_difference_as_percent_of_the_mean_size": 4.1, "mean_absolute_difference_in_changes_between_members_as_percent_of_their_mean_size": 15.2}, "RPBE against rev-vdW-DF2": {"on_each_member's_sign": {"agree": 34, "disagree": 0}, "on_each_pair's_order": {"agree": 486, "disagree": 20, "too_close_to_tell": 55}, "mean_difference": 0.0362, "mean_absolute_difference_as_percent_of_the_mean_size": 5.4, "mean_absolute_difference_in_changes_between_members_as_percent_of_their_mean_size": 22.1}}}]}